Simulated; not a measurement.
{"formula": "Yb2FeC4", "space_group": "Ibam", "property": "relaxed structure and formation energy", "method": {"name": "r²SCAN", "program": "our DFT code", "known_error": "On magnetic metals in our tests, it missed measured formation enthalpies by 0.08 eV per atom and volumes by 2% on average."}, "notes": ["A learned potential took the relaxation's first steps, and DFT finished it. No distortion of lower symmetry was looked for, except any that an order of spins or orbitals brings, so the crystal may be unstable against one.", "The values with spin–orbit coupling rest on a further run, with no atom moved and the spins started along c. All the others leave it out. In our tests on six compounds, our DFT code and VASP differed by 0.01 eV per atom on average in the coupling's effect on the formation energy.", "The hull is built from a list of measured and predicted phases of these elements, in the same method. Most of those were relaxed by a learned potential and then loosely by DFT, which in a few left the potential's cell as it was.", "In our tests the cohesive energies of 22 transition metals missed by 0.4 eV per atom on average, and a compound carries its elements' errors in proportion.", "The states at the Fermi level are averaged over about 0.1 eV.", "A label such as C1 counts that element's sites, in the structure's order.", "Our list of phases has no other structure of this formula, so none was compared.", "r²SCAN binds trivalent Yb too weakly, by about 0.6 eV for each Yb atom beyond its usual error, and divalent YbCl₂ by 0.4, in our tests against measurement. It also puts Yb's filled 4f levels too high, which narrows the gap of a compound of divalent Yb or closes it. r²SCAN puts the magnetic metals Cr, Fe and Co too low in energy beside many of their compounds, so one that has been made can seem unstable, most of all where that element is among its competing phases. In our tests, the formation energies of CoSb, Co₂P, Zr₂Co, HfCo₂, FeGe, FeSi and Cr₃Si lay about 0.1 to 0.2 eV per atom above measured ones, but those of Pt's alloys with Cr or Fe (CrPt₃, FePt, FePt₃ and Fe₃Pt) lay about as far below.", "r²SCAN can give a metal moments that are too large, or that the real one lacks, and can choose the wrong order."], "caution": "Some of these results are doubtful; see the notes after them.", "structure": {"cell": {"a": 7.568, "b": 9.581, "c": 4.97}, "sites": [["Yb", "8j", 0.1589, 0.3561, 0], ["Fe", "4a", 0, 0, 0.25], ["C", "8j", 0.1544, 0.6282, 0], ["C", "8j", 0.1789, 0.0853, 0]], "relaxed_in": "r²SCAN", "before_relaxation": {"source": "a calculated one from the Materials Project", "space_group": "Ibam", "cell": {"a": 7.48, "b": 10.118, "c": 4.998}, "sites": [["Yb", "8j", 0.1665, 0.355, 0], ["Fe", "4a", 0, 0, 0.25], ["C", "8j", 0.168, 0.6281, 0], ["C", "8j", 0.169, 0.0798, 0]]}}, "values": {"formation_energy_eV_per_atom": -0.222, "energy_above_hull_meV_per_atom": 26, "cohesive_energy_eV_per_atom": 5.82, "band_gap_eV": 0.0, "states_at_fermi_level_per_eV_per_atom": 0.74, "unenhanced_sommerfeld_coefficient_mJ_per_K2_per_mol_of_atoms": 1.75, "density_g_per_cm3": 8.29, "volume_Å3_per_atom": 12.87, "magnetic_order": "antiferromagnetic", "kind_of_order_is_decided_in_this_method": true, "net_moment_μB_per_formula_unit": 0.0, "formation_energy_with_spin_orbit_eV_per_atom": -0.247, "band_gap_with_spin_orbit_eV": 0.0, "states_at_fermi_level_with_spin_orbit_per_eV_per_atom": 1.03, "dimensions_of_bonding": 3, "is_polar": false, "nearest_neighbours_Å": {"C–C": 1.33, "Fe–C": 2.01, "Yb–C": 2.38}, "neighbours": {"Yb": "9 C at 2.38 to 2.83 Å, 2 Fe at 3.18 Å and 4 Yb (2 at 3.46 and 2 at 3.49 Å)", "Fe": "4 C at 2.01 Å, 2 Fe at 2.49 Å and 4 Yb at 3.18 Å", "C1": "1 C at 1.33 Å and 5 Yb at 2.38 to 2.61 Å", "C2": "1 C at 1.33 Å, 2 Fe at 2.01 Å and 4 Yb (1 at 2.52, 1 at 2.60 and 2 at 2.83 Å)"}, "lowest_mixture_of_other_formulas": [{"formula": "Yb2C3", "space_group": "P2_1/c", "share_of_atoms": 0.714, "formation_energy_eV_per_atom": -0.347, "structure_is_by_analogy": true}, {"formula": "C", "share_of_atoms": 0.143}, {"formula": "Fe", "share_of_atoms": 0.143}], "energy_above_that_mixture_meV_per_atom": 26}, "notes_on_the_results": {"notes": ["Through its 9 C, Yb shares faces with 4 Yb, edges with 7 Yb and 2 Fe, and corners with 2 Yb and 4 Fe. Through its 4 C, Fe shares edges with 4 Yb and 2 Fe, and corners with 8 Yb.", "The formation energy is relative to fcc Yb, ferromagnetic bcc Fe and graphite.", "The relaxed crystal is itself among the listed phases, one from the Materials Project, and the Materials Project or the COD lists a sample in its space group.", "In its magnetic order, a distortion shifts atoms by up to 0.02 Å, which is averaged out in the structure that is given.", "Spin–orbit coupling's change in the states at the Fermi level is so large that it may come from a sharp peak in the density of states, and is then unreliable."]}, "run_times": {"relaxation_and_ground_state": ["Our DFT code, r²SCAN single point, 2 runs (14 atoms): 35 s (256 k-points, light settings) and 52 s (72 k-points, spin-polarised) on 4 vCPUs (AMD EPYC).", "Our DFT code, r²SCAN single point, 17 runs (spin-polarised): from 31 s (14 atoms, 256 k-points, light settings) to 23 min (28 atoms, 128 k-points, light settings) on 16 vCPUs (AMD EPYC), summing to 51 min.", "Our DFT code, r²SCAN single point, 2 runs (spin-polarised): 13 min (56 atoms, 120 k-points) and 25 min (28 atoms, 280 k-points) on 32 vCPUs (Intel Xeon).", "Our DFT code, r²SCAN relaxation, 8 runs: from 3.2 min (14 atoms, 256 k-points, 9 steps) to 12 min (28 atoms, 120 k-points, spin-polarised, 7 steps) on 16 vCPUs, summing to 61 min.", "Our DFT code, r²SCAN relaxation (56 atoms, 54 k-points, spin-polarised, 6 steps): 67 min on 32 vCPUs (AMD EPYC).", "Our DFT code, r²SCAN relaxation, with its SCF unconverged (56 atoms, 54 k-points, spin-polarised): 9.5 min on 16 vCPUs (AMD EPYC).", "Our DFT code, r²SCAN single point with band energies, 2 runs (28 atoms, 280 k-points, bands at 182 k-points, spin-polarised): 6.3 to 6.4 min each on 16 vCPUs (AMD EPYC).", "Our DFT code, r²SCAN single point with density of states (28 atoms, 75 k-points, 600-point k-mesh for the density of states, spin-polarised): 33 min on 16 vCPUs (Intel Xeon).", "Our DFT code, r²SCAN+SOC single point with density of states (28 atoms, 75 k-points, 600-point k-mesh for the density of states): 51 min on 16 vCPUs (AMD EPYC).", "Together these used 114 vCPU-hours."]}}